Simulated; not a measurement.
{"formula": "In3GaAs4", "space_group": "P-43m", "property": "spin–orbit splittings at the band edges", "method": {"name": "r²SCAN with spin–orbit coupling", "program": "dft", "known_error": "In our tests on 11 semiconductors with no atom heavier than tellurium, r²SCAN's split-off energies were typically 5% under the measured ones (in Carrier and Wei, arXiv:cond-mat/0403409), while its gaps are usually too narrow, and its spin splittings have had only one test against measurement (Sakano et al., arXiv:1205.3005)."}, "notes": ["The bands, and so the gap, were made self-consistent with spin–orbit coupling, with no atom moved."], "caution": "Some of these results are doubtful; see the notes after them.", "values": {"r²SCAN_gap_without_the_coupling_eV": 0.28, "r²SCAN_gap_with_the_coupling_eV": 0.18, "valence_top_at": "Γ", "conduction_bottom_at": "Γ", "valence_split_off_energy_eV": 0.34, "valence_spin_splitting_meV": 0, "conduction_spin_splitting_meV": 0, "conduction_spin_splitting_coefficient_α_eV_Å": "under 0.05"}, "measured": ["Measured on In3GaAs4 (alloy, F-43m): band gap 0.57 eV (13 K, photoluminescence).", "Measured on In0.75Ga0.25As (alloy, F-43m): band gap 0.57 eV (12 K, band-to-band photoluminescence peak)."], "structure": {"cell": {"a": 5.973}, "sites": [["In", "3c", 0, 0.5, 0.5], ["Ga", "1a", 0, 0, 0], ["As", "4e", 0.2395, 0.2395, 0.2395]], "relaxed_in": "r²SCAN+rVV10", "starting_structure": "an ordered model of a disordered alloy, made by putting other elements into a structure from the Materials Project or the Crystallography Open Database and relaxing it with the learned potential PET-OMat"}, "ground_state": {"method": "r²SCAN+rVV10", "program": "dft", "energy_above_hull_meV_per_atom": 15, "magnetic_order": "none"}, "notes_on_the_results": {"notes": ["In so narrow a gap the coupling may have inverted the bands, which this calculation doesn't check.", "Without the coupling, the valence edge at Γ is a threefold level. With it, the edge there is fourfold, counting spins, and a twofold level lies 335 meV lower, which is the split-off energy.", "Without the coupling, the conduction edge isn't a threefold level that lies clear of the other bands, so it gets no split-off energy.", "Spins at the valence edge: the band's two branches lie within 1 meV of each other. At Γ the level is fourfold, or nearly, so no one linear coefficient describes it.", "Spins at the conduction edge: the band's two branches lie within 1 meV of each other. Near Γ they have no splitting that is linear in k, or one with a coefficient under 0.05 eV Å.", "The remaining notes are on the crystal's structure and ground state.", "In r²SCAN+rVV10, a gap as narrow as this crystal's is often half the real one, or less."]}, "run_times": {"this_property": ["r²SCAN single point, 2 runs (8 atoms): 9 s (54 k-points) and 15 s (256 k-points) on 4 vCPUs (Intel Xeon).", "r²SCAN single point with band energies, 3 runs (8 atoms, 108 k-points): from 10 s (bands at 3 k-points) to 16 s (bands at 51 k-points) on 4 vCPUs, summing to 38 s.", "r²SCAN+SOC single point with band energies (8 atoms, 5×5×5 k-mesh, with a search for the band edges over many further k-points): 26 s on 16 vCPUs (AMD EPYC).", "Together these used 11 vCPU-minutes."]}}